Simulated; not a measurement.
{"subject": "A step of wet etching: the Si–Si bond of SiH₂(OH)–SiH₃, attacked in water by ClO⁻, as an oxidant, with 3 further water molecules", "context": "The cluster is a free molecule that stands for one site of silicon, with no lattice to hold it. The etchant is met in alkaline hypochlorite. Clusters and etchants are crossed systematically, so this needn't be a workable etch, and one step's rate isn't a film's etch rate.", "cluster_smiles": "O[SiH2:1][SiH3:2]", "etchant_smiles": "[O-:3][Cl:4]", "numbered_atoms": "1 is the centre, 2 leaves it, and 3 or an atom like it attacks, and parts from 4. Protons on N, O, S and halogens are free to move, so the names are of the starting forms.", "total_charge": -1, "method": {"search": "A learned potential (OrbMol-v2), with a correction for the solvent that we fitted to DFT, searched at random for the complexes, intermediates and saddles, with protons passing directly or by way of the other molecules. It kept only paths on which the named etchant breaks the named bond, though a water may bind the centre too, and which leave the cluster's other bonds whole. So an attack by another of the molecules, on another bond or on a capping group may be faster. Most of that search ran on a quicker network that we taught to copy the potential, which then refined the lowest. All structures are closed shells, so no path by way of radicals, or of the solid's own electrons and holes, was searched.", "structures_and_vibrations": "B3LYP-D4 in PySCF, in a C-PCM continuum of water with SMD's radii (but at least 2 Å for metals), then converged the lowest candidates, followed each saddle downhill to both its ends by relaxations in short steps, and gave the vibrations, by differences of its forces. Its basis is def2-SVP on H to F, and def2-TZVP on heavier atoms without the main groups' f functions, with diffuse functions on N, chalcogens and halogens. Every structure, vibration and energy here is from DFT or beyond. ", "energies": "Final energies are single points by PySCF, in the def2-TZVPD basis with density fitting, in SMD's continuum of water at 25 °C, with SMD18's radii for Br and I and at least 2 Å for each metal. Elements past Kr have def2's scalar-relativistic core potentials, and there is no other relativity, no spin–orbit coupling and no counterpoise correction. The second continuum is C-PCM, with 1.2 times the van der Waals radii (1.32 Å for H, and at least 2.4 Å for metals) and no surface tensions. The values in a vacuum are on the same structures. There most ions with two or more negative charges don't bind their last electrons, which only the basis holds in. CCSD(T) is a composite estimate of its basis limit in a vacuum, with ωB97M-V's solvation energy added: Hartree–Fock in quadruple zeta, MP2's correlation extrapolated from triple and quadruple zeta (both by PySCF), and Psi4's DLPNO-CCSD(T) less its local MP2 in triple zeta, with its normal cut-offs, but for a tight one on pairs and looser ones on triples. The bases are jun-cc-pV(n+d)Z for H, B to F and Al to Cl, cc-pwCVnZ for the d block, and aug-cc-pwCVnZ less its highest diffuse shell for the heavier p block, with core potentials from Cu on. The d block's outer cores and the heavier p block's d shells are correlated, and other cores are frozen. On 14 small reactions of ours, the local approximation was 0.014 eV (0.6% of their mean size) from canonical CCSD(T) on average, and at most 0.04 eV (3%), and bound every complex a little too weakly.", "charges_and_bond_orders": "Charges, Wiberg's bond orders (both in intrinsic atomic orbitals) and frontier levels are ωB97M-V's in SMD. Atoms are numbered by their lines in that point's own structure, and angles are in degrees.", "free_energies": "A free energy adds to each method's energy the zero-point and thermal terms of a rigid rotor and harmonic oscillator, with Grimme's free-rotor entropy for soft modes, at 1 mol/L. Each state is the lowest arrangement that was found for it, with no symmetry number or entropy of conformers, so values are for one bond. Changes of conformer and of hydrogen bonds, the moves of protons away from an intermediate's centre or within the reactants' and products' complexes, and a metal's uptake of water are all taken to be fast.", "barriers_and_rates": "The barrier is the largest rise in free energy along the path, from the separate reactants, their complex, or any intermediate that is reached before that rise's top. B3LYP-D4, with estimated thermal terms, judges which minima off the path are so reached. But where such a minimum seemed deep enough to raise the barrier, and its way in lay within about 30 kJ/mol of that top, ωB97M-V at 25 °C settles it for all methods. Every method's barrier is along the path that is lowest by ωB97M-V, which needn't be its own lowest. Rates are Eyring's, with no tunnelling or recrossing. The continuum is that of pure water at 25 °C at every temperature, which is a rough stand-in for a hot or concentrated bath, and its own entropy is counted in the energy. Bringing molecules together costs a gas's entropy here, so a barrier from the separate reactants probably grows too fast with temperature, by roughly 15 kJ/mol in 100 K, and these rates give no reliable activation energy."}, "known_errors": "These calculations missed their check against measurements, in every method. On 31 measured rates of molecules in water, ωB97M-V's barriers are 13 kJ/mol (17%) off on average, which is over a hundredfold in rate. It orders 49 of 53 clearly different pairs of molecules' rates rightly, but its differences are about as far off as the measured ones are large. Against 19 etch rates of Si, Ge and their compounds, each taken as one site's barrier, it's 27 kJ/mol (30%) off, and orders only 16 of 21 clear pairs rightly, so it doesn't predict selectivities. Its 22 activation energies are 30 kJ/mol (51%) too low on average. No molecule tested an oxidation, fluoride's attack on Si, or any bond of Si or Ge but Si–O, and nothing tested HfO₂, ZrO₂, a low-k film or any III–V compound but AlN. For Si–Si and Si–H bonds, ωB97M-V's barriers are 4 kJ/mol (5%) off on average against five etch rates of silicon, in baths with no oxidant. The products' complex is the lowest oxidised form that was found, which may lie further steps beyond the last saddle. The search sought only the transfer of the oxidant's O, and not of its Cl, which may be much faster. In our own tests, three new searches in place of the one, with an earlier and less thorough way of following them up, moved 102 barriers by 4 kJ/mol (6%) on average, 13 of them by over 10, and by at most 26. Converging and vibrating the structures again in a triple-zeta basis on every atom moved 21 smaller cases' barriers by 1.2 kJ/mol (1.4%) on average, and by at most 4. The forces leave out the grid's response. Adding it, on a finer grid, moved 34 structures' free energies by 0.3 kJ/mol on average (0.4% of a typical barrier), and by at most 3.", "separate_reactants": {"about": "The zero of every level is the cluster alone at 1 mol/L, and the etchant together with its waters at 1 mol/L, each in the continuum.", "cluster": {"centre": "Si2", "centre's_charge": 0.87, "centre's_neighbours": [{"atoms": "Si2–Si3", "group": "SiH₃, which leaves", "length_ang": 2.346, "bond_order": 0.99, "charge": 0.37}, {"atoms": "Si2–O1", "group": "OH", "length_ang": 1.669, "bond_order": 0.75, "charge": -0.92, "hydrogen_bonds_accepted": 0, "angle_from_the_leaving_atom": 106}, {"atoms": "Si2–H5", "group": "H", "length_ang": 1.489, "bond_order": 0.91, "charge": -0.18, "angle_from_the_leaving_atom": 111}, {"atoms": "Si2–H6", "group": "H", "length_ang": 1.489, "bond_order": 0.9, "charge": -0.18, "angle_from_the_leaving_atom": 111}], "highest_filled_eV": -10.13, "lowest_empty_eV": 0.879}, "etchant_with_its_waters": {"molecules": "OCl⁻ + 3 H₂O", "highest_filled_eV": -9.177, "imaginary_modes_counted_as_real_per_cm": ["35i"]}}, "mechanism": "oxidation in one step", "lowest_path_found": [{"point": "the reactants' complex", "molecules": "Si₂H₆O + OCl⁻ + 3 H₂O", "free_energy_at_25_C_kJ_per_mol": {"ωB97M-V": 19.9, "PBE0-D3(BJ)": 15.1, "r²SCAN-D4": 13.5, "LC-ωPBE-D3(BJ)": 20.9, "CCSD(T)": 20.3, "ωB97M-V in C-PCM": 18.2}, "energy_without_thermal_terms_by_ωB97M-V_kJ_per_mol": -42.7, "centre": "Si2", "centre's_charge": 0.87, "centre's_neighbours": [{"atoms": "Si2–Si3", "group": "SiH₃, which leaves", "length_ang": 2.354, "bond_order": 0.96, "charge": 0.33}, {"atoms": "Si2–O1", "group": "OH", "length_ang": 1.652, "bond_order": 0.78, "charge": -0.92, "hydrogen_bonds_accepted": 1, "angle_from_the_leaving_atom": 112}, {"atoms": "Si2–H10", "group": "H", "length_ang": 1.487, "bond_order": 0.92, "charge": -0.16, "angle_from_the_leaving_atom": 110}, {"atoms": "Si2–H11", "group": "H", "length_ang": 1.491, "bond_order": 0.89, "charge": -0.19, "angle_from_the_leaving_atom": 109}]}, {"point": "saddle 1", "what": "Between the two ends of its descents, Si2–O4 forms, Si3–O4 forms, Si2–Si3 breaks and O4–Cl5 breaks.", "unstable_mode_per_cm": "99i", "that_mode_mostly_changes": ["Si2–O4"], "free_energy_at_25_C_kJ_per_mol": {"ωB97M-V": 36.9, "PBE0-D3(BJ)": 41.3, "r²SCAN-D4": 34.0, "LC-ωPBE-D3(BJ)": 44.1, "CCSD(T)": 41.6, "ωB97M-V in C-PCM": 35.4}, "energy_without_thermal_terms_by_ωB97M-V_kJ_per_mol": -31.7, "centre": "Si2", "centre's_charge": 0.86, "centre's_neighbours": [{"atoms": "Si2–Si3", "group": "SiH₃, which leaves", "length_ang": 2.355, "bond_order": 0.94, "charge": 0.32}, {"atoms": "Si2–O1", "group": "OH", "length_ang": 1.686, "bond_order": 0.71, "charge": -0.89, "hydrogen_bonds_accepted": 1, "angle_from_the_leaving_atom": 120}, {"atoms": "Si2–O4", "group": "O(Cl)", "length_ang": 2.305, "bond_order": 0.19, "charge": -0.73, "hydrogen_bonds_accepted": 2, "angle_from_the_leaving_atom": 81}, {"atoms": "Si2–H10", "group": "H", "length_ang": 1.485, "bond_order": 0.89, "charge": -0.18, "angle_from_the_leaving_atom": 118}, {"atoms": "Si2–H11", "group": "H", "length_ang": 1.513, "bond_order": 0.84, "charge": -0.23, "angle_from_the_leaving_atom": 98}], "other_changing_bonds": [{"atoms": "Si3–O4", "length_ang": 3.024, "bond_order": 0}]}, {"point": "the products' complex", "molecules": "Si₂H₆O₂ + Cl⁻ + 3 H₂O", "free_energy_at_25_C_kJ_per_mol": {"ωB97M-V": -497.6, "PBE0-D3(BJ)": -473.4, "r²SCAN-D4": -488.2, "LC-ωPBE-D3(BJ)": -483.4, "CCSD(T)": -497.6, "ωB97M-V in C-PCM": -506.5}, "energy_without_thermal_terms_by_ωB97M-V_kJ_per_mol": -574.5, "centre": "Si2", "centre's_charge": 1.37, "centre's_neighbours": [{"atoms": "Si2–Si3", "group": "SiH₃(O), which leaves", "length_ang": 3.117, "bond_order": 0, "charge": 1.02}, {"atoms": "Si2–O1", "group": "OH", "length_ang": 1.639, "bond_order": 0.79, "charge": -0.91, "hydrogen_bonds_accepted": 1}, {"atoms": "Si2–O4", "group": "O(Si)", "length_ang": 1.653, "bond_order": 0.7, "charge": -1.01, "hydrogen_bonds_accepted": 1}, {"atoms": "Si2–H10", "group": "H", "length_ang": 1.477, "bond_order": 0.88, "charge": -0.19}, {"atoms": "Si2–H11", "group": "H", "length_ang": 1.477, "bond_order": 0.89, "charge": -0.19}]}], "barrier": {"at_25_C_kJ_per_mol": {"ωB97M-V": 36.9, "PBE0-D3(BJ)": 41.3, "r²SCAN-D4": 34.0, "LC-ωPBE-D3(BJ)": 44.1, "CCSD(T)": 41.6, "ωB97M-V in C-PCM": 35.4}, "range_over_the_methods_kJ_per_mol": 10.1, "that_range_as_percent_of_ωB97M-V's_barrier": 27, "by_ωB97M-V_it_runs": "from the separate reactants to saddle 1", "its_parts_by_ωB97M-V_kJ_per_mol": {"energy_in_a_vacuum": -83.9, "the_continuum": 52.2, "zero_point_energy": 13.0, "thermal_enthalpy": -2.9, "minus_T_times_entropy": 58.6}, "the_same_rise_by_the_structures'_B3LYP-D4_kJ_per_mol": 46.6}, "rates": [{"celsius": 25, "barrier_by_ωB97M-V_kJ_per_mol": 36.9, "log10_of_the_rate_per_second_with_1_mol_per_L_of_etchant": {"ωB97M-V": 6.3, "PBE0-D3(BJ)": 5.6, "r²SCAN-D4": 6.8, "LC-ωPBE-D3(BJ)": 5.1, "CCSD(T)": 5.5, "ωB97M-V in C-PCM": 6.6}, "log10_of_the_dilute_rate_constant_from_the_separate_reactants_by_ωB97M-V_L_per_mol_s": 6.3}, {"celsius": 80, "barrier_by_ωB97M-V_kJ_per_mol": 47.3, "log10_of_the_rate_per_second_with_1_mol_per_L_of_etchant": {"ωB97M-V": 5.9, "PBE0-D3(BJ)": 5.2, "r²SCAN-D4": 6.3, "LC-ωPBE-D3(BJ)": 4.8, "CCSD(T)": 5.2, "ωB97M-V in C-PCM": 6.1}}], "another_path": {"mechanism": "oxidation in several steps", "points": ["the reactants' complex", {"point": "saddle 2", "what": "Between the two ends of its descents, Si2–O4 forms.", "unstable_mode_per_cm": "88i", "that_mode_mostly_changes": ["Si2–O4"], "free_energy_at_25_C_kJ_per_mol": {"ωB97M-V": 36.4, "PBE0-D3(BJ)": 39.9, "r²SCAN-D4": 32.1, "LC-ωPBE-D3(BJ)": 43.8, "CCSD(T)": 43.0, "ωB97M-V in C-PCM": 33.3}, "energy_without_thermal_terms_by_ωB97M-V_kJ_per_mol": -31.8, "centre": "Si2", "centre's_charge": 0.88, "centre's_neighbours": [{"atoms": "Si2–Si3", "group": "SiH₃, which leaves", "length_ang": 2.353, "bond_order": 0.94, "charge": 0.31}, {"atoms": "Si2–O1", "group": "OH", "length_ang": 1.666, "bond_order": 0.75, "charge": -0.93, "hydrogen_bonds_accepted": 0, "angle_from_the_leaving_atom": 118}, {"atoms": "Si2–O4", "group": "O(Cl)", "length_ang": 2.341, "bond_order": 0.17, "charge": -0.73, "hydrogen_bonds_accepted": 2, "angle_from_the_leaving_atom": 80}, {"atoms": "Si2–H10", "group": "H", "length_ang": 1.486, "bond_order": 0.88, "charge": -0.2, "angle_from_the_leaving_atom": 118}, {"atoms": "Si2–H11", "group": "H", "length_ang": 1.517, "bond_order": 0.83, "charge": -0.24, "angle_from_the_leaving_atom": 98}]}, {"point": "intermediate 1", "what": "an adduct", "molecules": "Si₂H₆O₂Cl⁻ + 3 H₂O", "free_energy_at_25_C_kJ_per_mol": {"ωB97M-V": 20.9, "PBE0-D3(BJ)": 23.6, "r²SCAN-D4": 16.0, "LC-ωPBE-D3(BJ)": 29.9, "CCSD(T)": 26.0, "ωB97M-V in C-PCM": 16.3}, "energy_without_thermal_terms_by_ωB97M-V_kJ_per_mol": -49.4, "centre": "Si2", "centre's_charge": 0.88, "centre's_neighbours": [{"atoms": "Si2–Si3", "group": "SiH₃, which leaves", "length_ang": 2.379, "bond_order": 0.89, "charge": 0.29}, {"atoms": "Si2–O1", "group": "OH", "length_ang": 1.798, "bond_order": 0.52, "charge": -0.91, "hydrogen_bonds_accepted": 1, "angle_from_the_leaving_atom": 92}, {"atoms": "Si2–O4", "group": "O(Cl)", "length_ang": 1.904, "bond_order": 0.42, "charge": -0.73, "hydrogen_bonds_accepted": 1, "angle_from_the_leaving_atom": 82}, {"atoms": "Si2–H10", "group": "H", "length_ang": 1.491, "bond_order": 0.9, "charge": -0.2, "angle_from_the_leaving_atom": 119}, {"atoms": "Si2–H11", "group": "H", "length_ang": 1.487, "bond_order": 0.89, "charge": -0.2, "angle_from_the_leaving_atom": 124}]}, {"point": "saddle 3", "what": "Between the two ends of its descents, Si3–O4 forms, Si2–Si3 breaks and O4–Cl5 breaks.", "unstable_mode_per_cm": "336i", "that_mode_mostly_changes": ["O4–Cl5", "Si3–O4", "Si2–O4"], "free_energy_at_25_C_kJ_per_mol": {"ωB97M-V": 44.0, "PBE0-D3(BJ)": 36.8, "r²SCAN-D4": 14.9, "LC-ωPBE-D3(BJ)": 65.7, "CCSD(T)": 44.3, "ωB97M-V in C-PCM": 38.1}, "energy_without_thermal_terms_by_ωB97M-V_kJ_per_mol": -26.5, "centre": "Si2", "centre's_charge": 0.95, "centre's_neighbours": [{"atoms": "Si2–Si3", "group": "SiH₃, which leaves", "length_ang": 2.446, "bond_order": 0.75, "charge": 0.32}, {"atoms": "Si2–O1", "group": "OH", "length_ang": 1.77, "bond_order": 0.55, "charge": -0.91, "hydrogen_bonds_accepted": 1, "angle_from_the_leaving_atom": 94}, {"atoms": "Si2–O4", "group": "O(Cl)", "length_ang": 1.817, "bond_order": 0.49, "charge": -0.69, "hydrogen_bonds_accepted": 1, "angle_from_the_leaving_atom": 70}, {"atoms": "Si2–H10", "group": "H", "length_ang": 1.491, "bond_order": 0.89, "charge": -0.2, "angle_from_the_leaving_atom": 115}, {"atoms": "Si2–H11", "group": "H", "length_ang": 1.488, "bond_order": 0.89, "charge": -0.2, "angle_from_the_leaving_atom": 129}], "other_changing_bonds": [{"atoms": "Si3–O4", "length_ang": 2.501, "bond_order": 0.15}, {"atoms": "O4–Cl5", "length_ang": 1.862, "bond_order": 0.82}]}, "the products' complex"], "barrier_at_25_C_kJ_per_mol": {"ωB97M-V": 44.0, "PBE0-D3(BJ)": 39.9, "r²SCAN-D4": 32.1, "LC-ωPBE-D3(BJ)": 65.7, "CCSD(T)": 44.3, "ωB97M-V in C-PCM": 38.1}}, "net_reaction": {"about": "That bond's reaction with the neutral reagent, between separate molecules in the continuum with no explicit water, each at 1 mol/L but for water, which is pure. The path's own products may differ from these, as by taking up water. Against eight measured equilibria, ωB97M-V's net reactions are 28 kJ/mol (109%) too favourable for the four in which HF replaces a borate's OH, and 6 (47%) off on average for the rest.", "smiles": "OCl + O[SiH2][SiH3] >> Cl + O[SiH2]O[SiH3]", "free_energy_at_25_C_kJ_per_mol": {"ωB97M-V": -452.2, "PBE0-D3(BJ)": -426.9, "r²SCAN-D4": -443.8, "LC-ωPBE-D3(BJ)": -444.0, "CCSD(T)": -456.2, "ωB97M-V in C-PCM": -457.2}, "energy_without_thermal_terms_by_ωB97M-V_kJ_per_mol": -458.6}, "other_saddles_or_held_points": {"about": "These are the structures' own B3LYP-D4 energies, with no thermal terms, above the reactants' complex. None is on the paths above.", "list": [{"between": ["the reactants' complex", "an intermediate with the bond whole"], "is_a_saddle": true, "energy_kJ_per_mol": 18.4, "changing_bonds_ang": ["Si–O 2.12"]}, {"between": ["the products' complex", "an intermediate with the bond whole"], "is_a_saddle": true, "energy_kJ_per_mol": 22.1, "changing_bonds_ang": ["Si–Si 2.39", "Si–O 2.83", "Si–O 1.82", "O–Cl 1.85"]}]}, "starts_in_the_search": 9130, "series": ["Si–SiH₃, with H or OH on the centre, in which what changes is the number of OH groups on the centre", "MH₂(OH)–M′H₃, in which what changes is the elements M and M′", "SiH₂(OH) bound to a larger piece of Si or SiGe, in which what changes is the group that leaves", "SiH₂(OH) bound to a substituted Si, in which what changes is the group that leaves", "SiH₂(OH) bound to a dopant, in which what changes is the group that leaves", "SiH₂(OH)–SiH₃ with each etchant"], "structures_ang": {"the separate cluster": ["O 1.200 1.192 0.939", "Si -0.329 0.684 0.506", "Si -0.036 -1.177 -0.893", "H 1.281 1.957 1.530", "H -1.120 0.325 1.715", "H -1.060 1.772 -0.199", "H 0.677 -2.265 -0.173", "H -1.366 -1.682 -1.326", "H 0.752 -0.807 -2.098"], "the reactants' complex": ["O 0.620 -0.525 0.971", "Si 2.047 0.082 0.403", "Si 2.398 -0.466 -1.860", "O -1.467 -0.189 -0.455", "Cl -1.565 -1.465 -1.574", "O -0.876 2.110 -1.697", "O -0.937 -0.361 3.301", "O -3.170 -0.457 1.573", "H -0.216 -0.406 0.385", "H 3.132 -0.501 1.236", "H 2.111 1.564 0.557", "H 3.772 -0.058 -2.267", "H 2.263 -1.930 -2.086", "H 1.430 0.234 -2.746", "H -1.091 1.240 -1.261", "H -0.075 1.933 -2.211", "H -1.783 -0.371 2.802", "H -0.265 -0.407 2.587", "H -2.590 -0.353 0.764", "H -3.740 0.326 1.577"], "saddle 1": ["O -1.689 0.651 -1.214", "Si -1.572 -0.508 0.005", "Si -0.331 -0.034 1.950", "O 0.552 -0.809 -0.836", "Cl 0.638 -1.424 -2.432", "O 1.923 1.502 -0.793", "O -0.325 3.079 -0.268", "O 1.517 -2.856 0.639", "H -0.933 0.655 -1.821", "H -1.671 -1.926 -0.422", "H -2.952 -0.276 0.583", "H -0.545 -1.154 2.912", "H -0.894 1.189 2.590", "H 1.133 0.169 1.811", "H 2.247 1.658 -1.693", "H 0.516 2.596 -0.443", "H -1.002 2.434 -0.542", "H 1.451 0.624 -0.834", "H 1.165 -2.100 0.097", "H 0.772 -3.469 0.712"], "the products' complex": ["O -1.002 1.282 -1.011", "Si -1.659 0.970 0.458", "Si 0.654 0.608 2.516", "O -0.565 0.233 1.453", "Cl 2.085 -1.738 -1.762", "O 1.894 1.342 -0.922", "O -0.085 -2.477 0.437", "O -0.682 -0.690 -2.751", "H -0.927 0.533 -1.676", "H -2.803 0.043 0.337", "H -2.031 2.273 1.045", "H 1.852 -0.179 2.151", "H 0.946 2.060 2.446", "H 0.215 0.248 3.884", "H 0.925 1.464 -0.943", "H 2.010 0.395 -1.153", "H -0.299 -1.610 0.825", "H 0.609 -2.273 -0.229", "H -1.326 -1.402 -2.614", "H 0.189 -1.083 -2.492"], "saddle 2": ["O 0.286 1.482 1.678", "Si 0.185 1.775 0.041", "Si -1.656 0.905 -1.140", "O 0.915 -0.429 -0.255", "Cl 2.506 -0.727 0.291", "O 1.125 -0.571 -2.931", "O -0.456 -2.429 0.777", "O 0.069 -0.942 3.020", "H 0.314 0.559 2.019", "H 1.462 1.965 -0.695", "H -0.293 3.212 0.126", "H -1.693 1.513 -2.502", "H -1.744 -0.570 -1.305", "H -2.906 1.339 -0.449", "H 1.050 -0.515 -1.939", "H 1.432 0.307 -3.201", "H -1.378 -2.349 0.489", "H 0.029 -1.685 0.306", "H -0.163 -1.577 2.298", "H 0.914 -1.263 3.369"], "intermediate 1": ["O 0.830 -0.147 -2.076", "Si -0.391 -1.039 -1.103", "Si -1.619 0.957 -0.690", "O -1.683 -1.780 0.084", "Cl -1.553 -3.481 0.379", "O 2.352 1.286 -0.397", "O -1.006 -0.623 2.557", "O 1.461 0.671 2.136", "H 0.490 0.315 -2.857", "H -0.837 -1.946 -2.199", "H 0.695 -1.553 -0.226", "H -1.883 1.618 -2.005", "H -2.933 0.851 0.003", "H -0.793 1.920 0.092", "H 3.268 0.991 -0.513", "H 1.827 0.776 -1.075", "H -1.266 -1.047 1.710", "H -0.147 -0.184 2.369", "H 1.423 1.528 2.589", "H 1.766 0.886 1.219"], "saddle 3": ["O -0.223 -2.235 -0.384", "Si 0.533 -1.191 0.830", "Si -1.518 0.071 1.264", "O 0.888 0.207 1.935", "Cl 2.554 0.314 2.759", "O 1.223 2.377 0.203", "O -0.680 -0.840 -2.656", "O -0.528 1.869 -1.952", "H -1.021 -2.705 -0.098", "H 0.841 -2.246 1.837", "H 1.655 -0.878 -0.096", "H -2.539 -0.299 0.237", "H -1.475 1.555 1.292", "H -2.068 -0.376 2.577", "H 2.145 2.333 -0.094", "H 1.130 1.636 0.847", "H -0.517 -1.398 -1.850", "H 0.022 -1.087 -3.277", "H 0.105 1.985 -1.211", "H -0.527 0.908 -2.160"]}, "run_times": ["search by a learned potential (OrbMol-v2) plus a model of solvation, 2 runs (11 to 20 atoms): 164 to 1,116 s each on 16 vCPUs (AMD EPYC).", "convergence of saddles, with the descents to their ends, by B3LYP-D4 in C-PCM water, in PySCF, 5 runs (20 atoms): 358 to 458 s each on 8 vCPUs (AMD EPYC).", "relaxation of the lowest candidates by B3LYP-D4 in C-PCM water, in PySCF, 3 runs (20 atoms): 248 to 274 s each on 8 vCPUs (AMD EPYC, Intel Xeon).", "vibrations by B3LYP-D4 in C-PCM water, in PySCF, 6 runs (20 atoms): 303 to 443 s each on 16 vCPUs (AMD EPYC).", "def2-TZVPD single points in PySCF, in four functionals in SMD water, and in ωB97M-V also in C-PCM and a vacuum, 13 runs (2 to 20 atoms): 9 to 491 s each on 4 vCPUs (AMD EPYC).", "search by a learned potential (OrbMol-v2) plus a model of solvation, 4 runs (2 to 10 atoms): 9 to 256 s each on 4 vCPUs (AMD EPYC).", "relaxation of the lowest candidates by B3LYP-D4 in C-PCM water, in PySCF, 5 runs (2 to 11 atoms): 16 to 348 s each on 4 vCPUs (AMD EPYC, Intel Xeon).", "vibrations by B3LYP-D4 in C-PCM water, in PySCF, 5 runs (2 to 11 atoms): 7 to 143 s each on 4 vCPUs (AMD EPYC, Intel Xeon)."]}